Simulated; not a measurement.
{"formula": "PuIF", "space_group": "P4/nmm", "property": "relaxed structure and formation energy", "method": {"name": "r²SCAN+rVV10", "program": "dft", "known_error": "On compounds of Pa to Cm in our tests, with or without rVV10, it missed over 50 measured formation enthalpies by 0.07 to 0.08 eV per atom and 147 volumes by 2.2% on average."}, "notes": ["A learned potential took the relaxation's first steps, and DFT finished it. No distortion of lower symmetry was looked for, except any that an order of spins or orbitals brings, so the crystal may be unstable against one.", "The values with spin–orbit coupling rest on a further run, with no atom moved and the spins started along c. All the others leave it out. With Pa to Cm we haven't tested the coupling's effect on the formation energy against measurement, and it can differ much between functionals and between programs.", "The hull is built from a list of measured and predicted phases of these elements, in the same method. Most of those were relaxed by a learned potential and then loosely by DFT, which in a few left the potential's cell as it was.", "In our tests the cohesive energies of Th to Cm missed by up to 1 eV per atom.", "The density takes Pu's mass number as 244.", "The formation energy is relative to distorted δ-Pu (not its usual form, antiferromagnetic in r²SCAN+rVV10, unlike the real metal), solid I₂ and F₂ molecules.", "Our list of phases has no other structure of this formula, so none was compared.", "A partly filled 5f shell has several states in r²SCAN, and a calculation can end in one that is up to 0.1 eV per atom above the lowest, with another gap and another ranking of the magnetic orders. In our tests, r²SCAN's volumes for metals with moments on plutonium ran from 6% too small to 10% too large.", "The moments on plutonium are the spins alone, without the orbital moment, which opposes the spin and is usually as large or larger. The real moments on plutonium, and their order, may be quite different, and in many such metals they vanish. With five 5f electrons plutonium's real moment is about 1 μB at most, and with six it is zero, so a larger spin here doesn't mean a larger real moment.", "Plutonium has no stable isotope, so this crystal is radioactive.", "DFT can miss strong correlation in the 5f bands of plutonium, so the real states at the Fermi level may be quite different.", "Without a U, r²SCAN+rVV10 can turn an insulating oxide or halide with moments into a metal.", "r²SCAN+rVV10 can give a metal moments that are too large, or that the real one lacks, and can choose the wrong order."], "caution": "Some of these results are doubtful; see the notes after them.", "structure": {"origin_choice": 2, "cell": {"a": 4.284, "c": 7.818}, "sites": [["Pu", "2c", 0.25, 0.25, 0.1796], ["I", "2c", 0.25, 0.25, 0.6521], ["F", "2a", 0.75, 0.25, 0]], "relaxed_in": "r²SCAN+rVV10", "before_relaxation": {"source": "a calculated one from the Alexandria database", "space_group": "P4/nmm", "origin_choice": 2, "cell": {"a": 4.07, "c": 9.866}, "sites": [["Pu", "2c", 0.25, 0.25, 0.1554], ["I", "2c", 0.25, 0.25, 0.6819], ["F", "2a", 0.75, 0.25, 0]]}}, "values": {"formation_energy_eV_per_atom": -2.545, "energy_above_hull_meV_per_atom": 31, "cohesive_energy_eV_per_atom": 4.56, "band_gap_eV": 0.0, "states_at_fermi_level_per_eV_per_atom": null, "unenhanced_sommerfeld_coefficient_mJ_per_K2_per_mol_of_atoms": null, "density_g_per_cm3": 9.03, "volume_Å3_per_atom": 23.91, "magnetic_order": "antiferromagnetic", "kind_of_order_is_decided_in_this_method": false, "net_moment_μB_per_formula_unit": 0.0, "formation_energy_with_spin_orbit_eV_per_atom": -2.43, "band_gap_with_spin_orbit_eV": 0.0, "states_at_fermi_level_with_spin_orbit_per_eV_per_atom": null, "dimensions_of_bonding": 3, "is_polar": false, "nearest_neighbours_Å": {"Pu–F": 2.56, "Pu–I": 3.3}, "neighbours": {"Pu": "4 F at 2.56 Å and 5 I (4 at 3.30 and 1 at 3.69 Å) [1 more I at 4.12 Å]", "I": "5 Pu (4 at 3.30 and 1 at 3.69 Å)", "F": "4 Pu at 2.56 Å"}, "lowest_mixture_of_other_formulas": [{"formula": "PuI2", "space_group": "I4/mmm", "share_of_atoms": 0.5, "formation_energy_eV_per_atom": -1.401, "structure_is_by_analogy": true}, {"formula": "PuF3", "space_group": "P6_3cm", "share_of_atoms": 0.444, "formation_energy_eV_per_atom": -4.221, "structure_is_by_analogy": true}, {"formula": "Pu", "share_of_atoms": 0.056}], "energy_above_that_mixture_meV_per_atom": 31}, "notes_on_the_results": {"notes": ["The crystal's relaxation moved far from the starting structure.", "Through its 5 I and 4 F, Pu shares faces with 4 Pu, edges with 8 Pu, and corners with 4 Pu.", "The crystal's strongest bonds, judged by their lengths, formed layers before its relaxation, and now form a three-dimensional network. A bond that joins them, Pu–I, has shortened from 5.19 to 3.69 Å.", "The magnetic order is undecided, since the lowest states are too close to rank with confidence.", "No value is given for the states at the Fermi level or the Sommerfeld coefficient, since the states vary too steeply with energy there for an average to describe them."]}, "run_times": {"relaxation_and_ground_state": ["The learned potential PET-OMat, first guess at the structure, which DFT may not use (6 atoms): 13 s on 4 vCPUs (Intel Xeon).", "r²SCAN+rVV10 single point, 23 runs (spin-polarised): from 10 s to 53 s (both of those: 6 atoms, 96 k-points, light settings) on 4 vCPUs, summing to 11 min.", "r²SCAN+rVV10 single point, 4 runs (spin-polarised): from 13 s (12 atoms, 64 k-points, light settings) to 91 s (24 atoms, 64 k-points, light settings) on 16 vCPUs (Intel Xeon), summing to 3.3 min.", "r²SCAN+rVV10 relaxation, 2 runs (6 atoms, spin-polarised): 75 s (294 k-points, 6 steps) and 96 s (256 k-points, 16 steps) on 16 vCPUs (Intel Xeon).", "r²SCAN+rVV10 single point with band energies (12 atoms, 324 k-points, bands at 102 k-points, spin-polarised): 48 s on 16 vCPUs (Intel Xeon).", "r²SCAN+rVV10 single point with density of states (12 atoms, 98 k-points, 784-point k-mesh for the density of states, spin-polarised): 25 s on 16 vCPUs (Intel Xeon).", "r²SCAN+rVV10+SOC single point with density of states (12 atoms, 98 k-points, 784-point k-mesh for the density of states): 6.2 min on 16 vCPUs (Intel Xeon).", "Together these used 4.4 vCPU-hours."]}}